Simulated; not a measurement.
{"formula": "KLuW2O8", "space_group": "C2/c", "property": "sound speeds, the Debye temperature, and rough estimates of the thermal conductivity", "method": {"name": "Christoffel's equation for sound, starting from the crystal as relaxed in SCAN", "program": "VASP 6.6.1", "run_in": "SCAN", "by_quantity": ["Debye temperature, longitudinal speed of sound, transverse speed of sound: SCAN, from the elastic constants"], "in_general": "The elastic constants, from strained cells in the ground state's own method, give the speeds and the Debye temperature. Cahill's model gives the conductivity of a glass, and Slack's formula a rough one for the crystal, with no scattering calculated and the anharmonicity guessed from Poisson's ratio. In our test on 51 measured crystals, with r²SCAN's elastic constants, Slack's was typically off by a factor of 2.6, either way. The ground state's own program gives the stresses. Our own scripts fit the elastic constants to them, and apply the published formulas."}, "values": {"longitudinal_sound_speed_of_a_polycrystal_in_km/s": 4.64, "shear_sound_speed_of_a_polycrystal_in_km/s": 2.34, "Debye_mean_of_the_sound_speeds_in_km/s": 2.57, "highest_sound_speed_in_any_direction_in_km/s": 5.4, "lowest_sound_speed_in_any_direction_in_km/s": 1.38, "acoustic_impedance_of_a_polycrystal_in_MRayl": 35.8, "Debye_temperature_from_the_elastic_constants_in_K": 328, "least_lattice_thermal_conductivity_at_300_K_by_Cahill's_model_in_W/(m_K)": 0.86, "lattice_thermal_conductivity_at_300_K_by_Slack's_formula_in_W/(m_K)": 1.5}, "structure": {"cell": {"a": 10.584, "b": 10.194, "c": 7.494, "beta": 130.89}, "sites": [["K", "4e", 0, 0.2003, 0.25], ["Lu", "4e", 0, 0.7728, 0.25], ["W", "8f", 0.198, 0.4986, 0.2374], ["O", "8f", 0.0229, 0.3905, 0.968], ["O", "8f", 0.1244, 0.0835, 0.6879], ["O", "8f", 0.1925, 0.4219, 0.445], ["O", "8f", 0.2223, 0.1578, 0.1213]], "relaxed_in": "SCAN", "starting_structure": "a measured one from the Crystallography Open Database"}, "notes_on_the_results": {"notes": ["Sound, from the elastic constants by VASP's SCAN: in a polycrystal 4.64 km/s lengthwise and 2.34 in shear, from a bulk modulus of 110 GPa, a shear modulus of 42.1 GPa and a density of 7.71 g/cm³. Its acoustic impedance is 35.8 MRayl.", "The three waves' speeds in km/s are 4.27, 2.91 and 1.68 along a; 4.98, 3.08 and 1.38 along b; 4.78, 2.93 and 2.45 along c. Over all directions they range from 1.38 to 5.40.", "Debye temperature: 328 K, from a mean speed of 2.57 km/s, which is over the single crystal's directions and weights the slowest waves most.", "Cahill's model gives 0.86 W/(m K) at 300 K for the conductivity that its lattice would have as a glass, which is roughly the least that it could have.", "Slack's formula gives 1.5 W/(m K) at 300 K, for 24 atoms in the primitive cell and a Grüneisen parameter of 1.98, which is only guessed from Poisson's ratio, 0.33. No scattering of phonons was calculated."]}, "run_times": {"this_calculation": ["The learned potential PET-OMat, finite-difference Hessian to precondition DFT's relaxation, 9 runs (24 atoms): 9 to 14 s each on 4 vCPUs (AMD EPYC), summing to 1.9 min.", "VASP, SCAN relaxation in a fixed cell for the elastic constants, 5 runs (24 atoms, 60 k-points): from 18 min (3 steps) to 52 min (9 steps) on 16 vCPUs, summing to 3.1 h.", "VASP, SCAN relaxation in a fixed cell for the elastic constants, 4 runs (24 atoms, 60 k-points): from 29 min (6 steps) to 44 min (12 steps) on 32 vCPUs, summing to 2.5 h.", "Together these used 128 vCPU-hours."]}}